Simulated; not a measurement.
{"formula": "Hf5PdZn4", "space_group": "P4/mmm", "property": "magnetic ground state among collinear orders", "method": {"name": "r²SCAN", "program": "dft", "known_error": "On metals with no moment on V to Ni or in an f shell in our tests, it told rightly whether a magnet has a net moment or is an antiferromagnet in 4 of 7, gave moments to 7 of 18 that have no magnetic order, and made weak magnets' moments several times too large. Its competing phases and elements may have used any of our builds. Put on one zero, their energies agreed within 0.13 meV per atom in nine of ten, but about one magnetic run in fifty ended in another state."}, "notes": ["The moments are spins alone, and a site's is that within a sphere whose radius is about 0.4 of its atom's shortest bond.", "A label such as Hf3 counts that element's sites, in the structure's order.", "The values with spin–orbit coupling rest on a further run, with no atom moved and the spins started along c. All the others leave it out."], "caution": "Some of these results are doubtful; see the notes after them.", "values": {"magnetic_order": "antiferromagnetic", "kind_of_order_is_decided_in_this_method": false, "net_moment_μB_per_formula_unit": 0.0, "site_moments_μB": {"Hf3": [0.17, -0.17], "Pd": [0.09, -0.09]}, "with_spin_orbit": {"sizes_of_spin_moments_μB": {"Hf": {"from": 0.0, "to": 0.15}}}, "without_it_on_the_same_k_points": {"sizes_of_spin_moments_μB": {"Hf": {"from": 0.0, "to": 0.16}}}, "list_of_orders": [{"order": "the ground state's order (spins opposed in all of the Hf3–Hf3 pairs at 13.04 Å)", "energy_meV_per_magnetic_atom": -1.0}, {"order": "parallel spins", "energy_meV_per_magnetic_atom": 0}, {"order": "no moments", "energy_meV_per_magnetic_atom": 4.2}]}, "structure": {"cell": {"a": 3.295, "c": 16.341}, "sites": [["Hf", "1a", 0, 0, 0], ["Hf", "2g", 0, 0, 0.1991], ["Hf", "2g", 0, 0, 0.399], ["Pd", "1d", 0.5, 0.5, 0.5], ["Zn", "2h", 0.5, 0.5, 0.0996], ["Zn", "2h", 0.5, 0.5, 0.2981]], "relaxed_in": "r²SCAN", "starting_structure": "a calculated one from the Alexandria database"}, "ground_state": {"method": "r²SCAN", "program": "dft", "energy_above_hull_meV_per_atom": 42}, "notes_on_the_results": {"notes": ["By their coarse meshes of k-points, the list's energies can be several meV off.", "The magnetic order is undecided, since the lowest states are too close to rank with confidence. One of them has a net moment of 0.6 μB per formula unit, and the values are for another. Spins are parallel out to 12.66 Å, and opposed in all of the Hf3–Hf3 pairs at 13.04 Å and in none at 13.18 Å. The spins form (001) layers 1.6 to 13.0 Å apart, three up and three down. DFT often gives a metal weak moments that the real one lacks, so this one's may not be real.", "This is the lowest state found from 13 collinear starts. The list's distances and energies, per magnetic atom, are from rougher runs with fewer k-points, on the structure relaxed from parallel spins. With the full k-points, and relaxed only where that promised a gain, this state lies 0.9 meV per magnetic atom below parallel spins. Relaxing this order promised next to no gain, so its structure is the one to which the parallel start relaxed. The atoms that count as magnetic here are 2/5 of the Hf and all of the Pd."]}}